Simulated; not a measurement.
{"series": "the Ga vacancy in a stack of Al₂O₃ on GaN(0001), by its depth at interface 2, the N face, (000-1), of GaN under Al₂O₃", "what_changes": "its depth, and with it the local bonds and strain, and the potential of any built-in field, which in a glass is an accident of this small cell", "about": "These values are gathered from the members' own records, and the series may have further members that aren't given here. A pair of members is compared in the methods that have both. The methods disagree on it if two put it in opposite orders, each by more than any stated margin, and it's otherwise too close to tell if one is within that margin. Signs are counted likewise. A percentage is null where the mean size is within the margin. Agreement between methods doesn't show that they're right.", "quantities": [{"quantity": "the level +4/+3, in eV over the valence edge of GaN", "methods_and_checks": ["Plane-wave PAW DFT, with waves that fade out about a cutoff of 510 eV and end at 561, the one k-point (¼, ¼, ¼) and 0.01 eV of Gaussian smearing. The meta-GGA r²SCAN and the screened hybrid HSE06 each relaxed all the atoms, at a fixed lattice. Each cell is a periodic stack of 200 to 350 atoms or so, and a charge's images are corrected for in a model of layered dielectrics. Each charge has the lowest form that a search found near that site with the charge kept at the defect. Where a level lies outside the stack's gap, one of its charges is only metastable, and may lie several eV over a form that gives its carrier to the bands. A layer's band edges are calculated apart, in the same functional on a k-mesh, and lined up by the potential at its inner atoms. They are the bulk material's, and lack a thin layer's confinement, though a monolayer's are those of the lone sheet. A crystal's have r²SCAN's shift from spin–orbit coupling, which nothing else has, and a glass's lie in the tails of its bands. Against 10 measured levels of dangling bonds at Si and SiC under SiO₂, HSE06 was 0.58 eV off on average (28% of the gap). That failed our check, as it did no better between like cases than predicting no change. On Si its +1/0 levels were on average 0.31 eV too low (28%), and its 0/−1 levels 0.13 eV too high (12%). On SiC those of a C adatom over a second-layer C, which may not be the measured centre, were 2.01 eV too high (62%). On the hollow site, which was tried afterwards, its +1/0 level was 0.43 eV too low (13%), and its 0/−1 level 0.92 eV too high (28%). Against 46 measured levels of main-group defects in bulk crystals, placed in the middle of such stacks' channels, HSE06 gave a value for 43, and was 0.13 eV off on average (7% of the gap). That missed our marks, but beat predicting no change between like cases. Against 24 measured levels of transition metals placed likewise, HSE06 was 0.18 eV off on average (13% of the gap). That passed our check. Against 9 measured levels in insulators, which are less surely assigned, HSE06 gave a value for 7, and was 0.54 eV off on average (8% of the insulator's calculated gap), mostly too low. That missed our marks, but beat predicting no change between like cases. Against 36 measured valence offsets at insulators, HSE06 was 0.73 eV off on average (36% of their size), mostly too low. That missed our marks, but beat predicting no change between like cases. HSE06's isotropic hyperfine couplings were a median of 22% from 9 measured ones. That missed our marks, but beat predicting no change between like cases. On Al₂O₃ on GaN(0001): The disorder of so small a cell leaves a built-in field of about 0.9 V/nm in the film, in HSE06, which shifts its levels with depth. The Al₂O₃ has partly ordered, following the crystal, with its O in five planes, so it is no true glass, though its band edges are taken as the glass's."], "members": [{"member": "1.6 Å into the GaN from interface 2, the N face, (000-1), of GaN under Al₂O₃ (at Ga26, which was bonded to four N)", "note": "In HSE06's charge +4, +3, +2 and +1 a neighbouring N has moved into the vacant site and left its own, which makes another defect. So a level between such a charge and another joins two different defects.", "HSE06": -0.08, "HISS": 0.33, "TASK": -0.75, "r²SCAN": -0.61}, {"member": "4.2 Å into the GaN from interface 2, the N face, (000-1), of GaN under Al₂O₃ (at Ga53, which was bonded to four N)", "note": "In HSE06's charge +4, +3 and +2 a neighbouring N has moved into the vacant site and left its own, which makes another defect. So a level between such a charge and another joins two different defects. In HSE06 these atoms have left their sites in the clean stack, by up to 3.0 Å: in charge +3, N36. The energies and levels of such a charge include that rearrangement. In charge +4 the atoms ended in different forms in HSE06 and r²SCAN, so part of their difference is one of structure. ", "HSE06": 0.03, "HISS": 0.26, "TASK": -0.7, "r²SCAN": -0.5}, {"member": "6.1 Å into the GaN from interface 1, the Ga face, (0001), of GaN under Al₂O₃ (at Ga86, which was bonded to four N)", "note": "In HSE06's charge +4, +3 and +2 a neighbouring N has moved into the vacant site and left its own, which makes another defect. So a level between such a charge and another joins two different defects. In charge +4 and +3 the atoms ended in different forms in HSE06 and r²SCAN, so part of their difference is one of structure. A cell of twice the area moves HSE06's energy of charge +4 by +0.25 eV, +3 by +0.21 eV and +2 by +0.17 eV, so the values aren't converged to better than that.", "HSE06": 0.27, "HISS": 0.63, "TASK": -0.34, "r²SCAN": -0.34}], "agreement": {"margin": 0.05, "HISS against HSE06": {"on_each_member's_sign": {"agree": 1, "disagree": 1, "too_close_to_tell": 1}, "on_each_pair's_order": {"agree": 2, "disagree": 1}, "mean_difference": 0.333, "mean_absolute_difference_as_percent_of_the_mean_size": 263.2, "mean_absolute_difference_in_changes_between_members_as_percent_of_their_mean_size": 51.4}, "TASK against HSE06": {"on_each_member's_sign": {"agree": 1, "disagree": 1, "too_close_to_tell": 1}, "on_each_pair's_order": {"agree": 2, "disagree": 0, "too_close_to_tell": 1}, "mean_difference": -0.67, "mean_absolute_difference_as_percent_of_the_mean_size": 528.9, "mean_absolute_difference_in_changes_between_members_as_percent_of_their_mean_size": 34.3}, "r²SCAN against HSE06": {"on_each_member's_sign": {"agree": 1, "disagree": 1, "too_close_to_tell": 1}, "on_each_pair's_order": {"agree": 3, "disagree": 0}, "mean_difference": -0.557, "mean_absolute_difference_as_percent_of_the_mean_size": 439.5, "mean_absolute_difference_in_changes_between_members_as_percent_of_their_mean_size": 22.9}}}, {"quantity": "the level +3/+2, in eV over the valence edge of GaN", "methods_and_checks": ["Plane-wave PAW DFT, with waves that fade out about a cutoff of 510 eV and end at 561, the one k-point (¼, ¼, ¼) and 0.01 eV of Gaussian smearing. The meta-GGA r²SCAN and the screened hybrid HSE06 each relaxed all the atoms, at a fixed lattice. Each cell is a periodic stack of 200 to 350 atoms or so, and a charge's images are corrected for in a model of layered dielectrics. Each charge has the lowest form that a search found near that site with the charge kept at the defect. Where a level lies outside the stack's gap, one of its charges is only metastable, and may lie several eV over a form that gives its carrier to the bands. A layer's band edges are calculated apart, in the same functional on a k-mesh, and lined up by the potential at its inner atoms. They are the bulk material's, and lack a thin layer's confinement, though a monolayer's are those of the lone sheet. A crystal's have r²SCAN's shift from spin–orbit coupling, which nothing else has, and a glass's lie in the tails of its bands. Against 10 measured levels of dangling bonds at Si and SiC under SiO₂, HSE06 was 0.58 eV off on average (28% of the gap). That failed our check, as it did no better between like cases than predicting no change. On Si its +1/0 levels were on average 0.31 eV too low (28%), and its 0/−1 levels 0.13 eV too high (12%). On SiC those of a C adatom over a second-layer C, which may not be the measured centre, were 2.01 eV too high (62%). On the hollow site, which was tried afterwards, its +1/0 level was 0.43 eV too low (13%), and its 0/−1 level 0.92 eV too high (28%). Against 46 measured levels of main-group defects in bulk crystals, placed in the middle of such stacks' channels, HSE06 gave a value for 43, and was 0.13 eV off on average (7% of the gap). That missed our marks, but beat predicting no change between like cases. Against 24 measured levels of transition metals placed likewise, HSE06 was 0.18 eV off on average (13% of the gap). That passed our check. Against 9 measured levels in insulators, which are less surely assigned, HSE06 gave a value for 7, and was 0.54 eV off on average (8% of the insulator's calculated gap), mostly too low. That missed our marks, but beat predicting no change between like cases. Against 36 measured valence offsets at insulators, HSE06 was 0.73 eV off on average (36% of their size), mostly too low. That missed our marks, but beat predicting no change between like cases. HSE06's isotropic hyperfine couplings were a median of 22% from 9 measured ones. That missed our marks, but beat predicting no change between like cases. On Al₂O₃ on GaN(0001): The disorder of so small a cell leaves a built-in field of about 0.9 V/nm in the film, in HSE06, which shifts its levels with depth. The Al₂O₃ has partly ordered, following the crystal, with its O in five planes, so it is no true glass, though its band edges are taken as the glass's."], "members": [{"member": "1.6 Å into the GaN from interface 2, the N face, (000-1), of GaN under Al₂O₃ (at Ga26, which was bonded to four N)", "note": "In HSE06's charge +4, +3, +2 and +1 a neighbouring N has moved into the vacant site and left its own, which makes another defect. So a level between such a charge and another joins two different defects.", "HSE06": 0.94, "HISS": 1.22, "TASK": 0.43, "r²SCAN": 0.35}, {"member": "4.2 Å into the GaN from interface 2, the N face, (000-1), of GaN under Al₂O₃ (at Ga53, which was bonded to four N)", "note": "In HSE06 these two charges are never the lowest together. In HSE06's charge +4, +3 and +2 a neighbouring N has moved into the vacant site and left its own, which makes another defect. So a level between such a charge and another joins two different defects. In HSE06 these atoms have left their sites in the clean stack, by up to 3.0 Å: in charge +3, N36. The energies and levels of such a charge include that rearrangement. In charge +4 the atoms ended in different forms in HSE06 and r²SCAN, so part of their difference is one of structure. ", "HSE06": 1.01, "HISS": 1.67, "TASK": 0.65, "r²SCAN": 0.43}, {"member": "6.1 Å into the GaN from interface 1, the Ga face, (0001), of GaN under Al₂O₃ (at Ga86, which was bonded to four N)", "note": "In HSE06's charge +4, +3 and +2 a neighbouring N has moved into the vacant site and left its own, which makes another defect. So a level between such a charge and another joins two different defects. In charge +4 and +3 the atoms ended in different forms in HSE06 and r²SCAN, so part of their difference is one of structure. A cell of twice the area moves HSE06's energy of charge +4 by +0.25 eV, +3 by +0.21 eV and +2 by +0.17 eV, so the values aren't converged to better than that.", "HSE06": 1.0, "HISS": 1.18, "TASK": 0.28, "r²SCAN": 0.44}], "agreement": {"margin": 0.05, "HISS against HSE06": {"on_each_member's_sign": {"agree": 3, "disagree": 0}, "on_each_pair's_order": {"agree": 1, "disagree": 0, "too_close_to_tell": 2}, "mean_difference": 0.373, "mean_absolute_difference_as_percent_of_the_mean_size": 38.0, "mean_absolute_difference_in_changes_between_members_as_percent_of_their_mean_size": null}, "TASK against HSE06": {"on_each_member's_sign": {"agree": 3, "disagree": 0}, "on_each_pair's_order": {"agree": 1, "disagree": 1, "too_close_to_tell": 1}, "mean_difference": -0.53, "mean_absolute_difference_as_percent_of_the_mean_size": 53.9, "mean_absolute_difference_in_changes_between_members_as_percent_of_their_mean_size": null}, "r²SCAN against HSE06": {"on_each_member's_sign": {"agree": 3, "disagree": 0}, "on_each_pair's_order": {"agree": 2, "disagree": 0, "too_close_to_tell": 1}, "mean_difference": -0.577, "mean_absolute_difference_as_percent_of_the_mean_size": 58.6, "mean_absolute_difference_in_changes_between_members_as_percent_of_their_mean_size": null}}}, {"quantity": "the level +2/+1, in eV over the valence edge of GaN", "methods_and_checks": ["Plane-wave PAW DFT, with waves that fade out about a cutoff of 510 eV and end at 561, the one k-point (¼, ¼, ¼) and 0.01 eV of Gaussian smearing. The meta-GGA r²SCAN and the screened hybrid HSE06 each relaxed all the atoms, at a fixed lattice. Each cell is a periodic stack of 200 to 350 atoms or so, and a charge's images are corrected for in a model of layered dielectrics. Each charge has the lowest form that a search found near that site with the charge kept at the defect. Where a level lies outside the stack's gap, one of its charges is only metastable, and may lie several eV over a form that gives its carrier to the bands. A layer's band edges are calculated apart, in the same functional on a k-mesh, and lined up by the potential at its inner atoms. They are the bulk material's, and lack a thin layer's confinement, though a monolayer's are those of the lone sheet. A crystal's have r²SCAN's shift from spin–orbit coupling, which nothing else has, and a glass's lie in the tails of its bands. Against 10 measured levels of dangling bonds at Si and SiC under SiO₂, HSE06 was 0.58 eV off on average (28% of the gap). That failed our check, as it did no better between like cases than predicting no change. On Si its +1/0 levels were on average 0.31 eV too low (28%), and its 0/−1 levels 0.13 eV too high (12%). On SiC those of a C adatom over a second-layer C, which may not be the measured centre, were 2.01 eV too high (62%). On the hollow site, which was tried afterwards, its +1/0 level was 0.43 eV too low (13%), and its 0/−1 level 0.92 eV too high (28%). Against 46 measured levels of main-group defects in bulk crystals, placed in the middle of such stacks' channels, HSE06 gave a value for 43, and was 0.13 eV off on average (7% of the gap). That missed our marks, but beat predicting no change between like cases. Against 24 measured levels of transition metals placed likewise, HSE06 was 0.18 eV off on average (13% of the gap). That passed our check. Against 9 measured levels in insulators, which are less surely assigned, HSE06 gave a value for 7, and was 0.54 eV off on average (8% of the insulator's calculated gap), mostly too low. That missed our marks, but beat predicting no change between like cases. Against 36 measured valence offsets at insulators, HSE06 was 0.73 eV off on average (36% of their size), mostly too low. That missed our marks, but beat predicting no change between like cases. HSE06's isotropic hyperfine couplings were a median of 22% from 9 measured ones. That missed our marks, but beat predicting no change between like cases. On Al₂O₃ on GaN(0001): The disorder of so small a cell leaves a built-in field of about 0.9 V/nm in the film, in HSE06, which shifts its levels with depth. The Al₂O₃ has partly ordered, following the crystal, with its O in five planes, so it is no true glass, though its band edges are taken as the glass's."], "members": [{"member": "1.6 Å into the GaN from interface 2, the N face, (000-1), of GaN under Al₂O₃ (at Ga26, which was bonded to four N)", "note": "In HSE06 these two charges are never the lowest together. In HSE06's charge +4, +3, +2 and +1 a neighbouring N has moved into the vacant site and left its own, which makes another defect. So a level between such a charge and another joins two different defects.", "HSE06": 1.83, "HISS": 2.38, "TASK": 1.04, "r²SCAN": 1.02}, {"member": "4.2 Å into the GaN from interface 2, the N face, (000-1), of GaN under Al₂O₃ (at Ga53, which was bonded to four N)", "note": "In HSE06 these two charges are never the lowest together. In HSE06's charge +4, +3 and +2 a neighbouring N has moved into the vacant site and left its own, which makes another defect. So a level between such a charge and another joins two different defects. In HSE06 these atoms have left their sites in the clean stack, by up to 3.0 Å: in charge +3, N36. The energies and levels of such a charge include that rearrangement. In charge +4 the atoms ended in different forms in HSE06 and r²SCAN, so part of their difference is one of structure. ", "HSE06": 1.08, "HISS": 0.57, "TASK": -0.07, "r²SCAN": 0.06}, {"member": "6.1 Å into the GaN from interface 1, the Ga face, (0001), of GaN under Al₂O₃ (at Ga86, which was bonded to four N)", "note": "In HSE06 these two charges are never the lowest together. In HSE06's charge +4, +3 and +2 a neighbouring N has moved into the vacant site and left its own, which makes another defect. So a level between such a charge and another joins two different defects. In charge +4 and +3 the atoms ended in different forms in HSE06 and r²SCAN, so part of their difference is one of structure. A cell of twice the area moves HSE06's energy of charge +4 by +0.25 eV, +3 by +0.21 eV and +2 by +0.17 eV, so the values aren't converged to better than that.", "HSE06": 1.32, "HISS": 1.23, "TASK": 0.29, "r²SCAN": 0.3}], "agreement": {"margin": 0.05, "HISS against HSE06": {"on_each_member's_sign": {"agree": 3, "disagree": 0}, "on_each_pair's_order": {"agree": 3, "disagree": 0}, "mean_difference": -0.0167, "mean_absolute_difference_as_percent_of_the_mean_size": 27.2, "mean_absolute_difference_in_changes_between_members_as_percent_of_their_mean_size": 141.3}, "TASK against HSE06": {"on_each_member's_sign": {"agree": 2, "disagree": 1}, "on_each_pair's_order": {"agree": 3, "disagree": 0}, "mean_difference": -0.99, "mean_absolute_difference_as_percent_of_the_mean_size": 70.2, "mean_absolute_difference_in_changes_between_members_as_percent_of_their_mean_size": 48.0}, "r²SCAN against HSE06": {"on_each_member's_sign": {"agree": 3, "disagree": 0}, "on_each_pair's_order": {"agree": 3, "disagree": 0}, "mean_difference": -0.95, "mean_absolute_difference_as_percent_of_the_mean_size": 67.4, "mean_absolute_difference_in_changes_between_members_as_percent_of_their_mean_size": 28.0}}}, {"quantity": "the level +2/0, in eV over the valence edge of GaN", "methods_and_checks": ["Plane-wave PAW DFT, with waves that fade out about a cutoff of 510 eV and end at 561, the one k-point (¼, ¼, ¼) and 0.01 eV of Gaussian smearing. The meta-GGA r²SCAN and the screened hybrid HSE06 each relaxed all the atoms, at a fixed lattice. Each cell is a periodic stack of 200 to 350 atoms or so, and a charge's images are corrected for in a model of layered dielectrics. Each charge has the lowest form that a search found near that site with the charge kept at the defect. Where a level lies outside the stack's gap, one of its charges is only metastable, and may lie several eV over a form that gives its carrier to the bands. A layer's band edges are calculated apart, in the same functional on a k-mesh, and lined up by the potential at its inner atoms. They are the bulk material's, and lack a thin layer's confinement, though a monolayer's are those of the lone sheet. A crystal's have r²SCAN's shift from spin–orbit coupling, which nothing else has, and a glass's lie in the tails of its bands. Against 10 measured levels of dangling bonds at Si and SiC under SiO₂, HSE06 was 0.58 eV off on average (28% of the gap). That failed our check, as it did no better between like cases than predicting no change. On Si its +1/0 levels were on average 0.31 eV too low (28%), and its 0/−1 levels 0.13 eV too high (12%). On SiC those of a C adatom over a second-layer C, which may not be the measured centre, were 2.01 eV too high (62%). On the hollow site, which was tried afterwards, its +1/0 level was 0.43 eV too low (13%), and its 0/−1 level 0.92 eV too high (28%). Against 46 measured levels of main-group defects in bulk crystals, placed in the middle of such stacks' channels, HSE06 gave a value for 43, and was 0.13 eV off on average (7% of the gap). That missed our marks, but beat predicting no change between like cases. Against 24 measured levels of transition metals placed likewise, HSE06 was 0.18 eV off on average (13% of the gap). That passed our check. Against 9 measured levels in insulators, which are less surely assigned, HSE06 gave a value for 7, and was 0.54 eV off on average (8% of the insulator's calculated gap), mostly too low. That missed our marks, but beat predicting no change between like cases. Against 36 measured valence offsets at insulators, HSE06 was 0.73 eV off on average (36% of their size), mostly too low. That missed our marks, but beat predicting no change between like cases. HSE06's isotropic hyperfine couplings were a median of 22% from 9 measured ones. That missed our marks, but beat predicting no change between like cases. On Al₂O₃ on GaN(0001): The disorder of so small a cell leaves a built-in field of about 0.9 V/nm in the film, in HSE06, which shifts its levels with depth. The Al₂O₃ has partly ordered, following the crystal, with its O in five planes, so it is no true glass, though its band edges are taken as the glass's."], "members": [{"member": "1.6 Å into the GaN from interface 2, the N face, (000-1), of GaN under Al₂O₃ (at Ga26, which was bonded to four N)", "note": "In HSE06's charge +4, +3, +2 and +1 a neighbouring N has moved into the vacant site and left its own, which makes another defect. So a level between such a charge and another joins two different defects.", "HSE06": 1.48, "HISS": 1.63, "TASK": 0.75, "r²SCAN": 0.69}, {"member": "6.1 Å into the GaN from interface 1, the Ga face, (0001), of GaN under Al₂O₃ (at Ga86, which was bonded to four N)", "note": "In HSE06's charge +4, +3 and +2 a neighbouring N has moved into the vacant site and left its own, which makes another defect. So a level between such a charge and another joins two different defects. In charge +4 and +3 the atoms ended in different forms in HSE06 and r²SCAN, so part of their difference is one of structure. A cell of twice the area moves HSE06's energy of charge +4 by +0.25 eV, +3 by +0.21 eV and +2 by +0.17 eV, so the values aren't converged to better than that.", "HSE06": 1.02, "HISS": 1.33, "TASK": 0.16, "r²SCAN": 0.18}], "agreement": {"margin": 0.05, "HISS against HSE06": {"on_each_member's_sign": {"agree": 2, "disagree": 0}, "on_each_pair's_order": {"agree": 1, "disagree": 0}, "mean_difference": 0.23, "mean_absolute_difference_as_percent_of_the_mean_size": 18.4, "mean_absolute_difference_in_changes_between_members_as_percent_of_their_mean_size": 34.8}, "TASK against HSE06": {"on_each_member's_sign": {"agree": 2, "disagree": 0}, "on_each_pair's_order": {"agree": 1, "disagree": 0}, "mean_difference": -0.795, "mean_absolute_difference_as_percent_of_the_mean_size": 63.6, "mean_absolute_difference_in_changes_between_members_as_percent_of_their_mean_size": 28.3}, "r²SCAN against HSE06": {"on_each_member's_sign": {"agree": 2, "disagree": 0}, "on_each_pair's_order": {"agree": 1, "disagree": 0}, "mean_difference": -0.815, "mean_absolute_difference_as_percent_of_the_mean_size": 65.2, "mean_absolute_difference_in_changes_between_members_as_percent_of_their_mean_size": 10.9}}}, {"quantity": "the level +1/0, in eV over the valence edge of GaN", "methods_and_checks": ["Plane-wave PAW DFT, with waves that fade out about a cutoff of 510 eV and end at 561, the one k-point (¼, ¼, ¼) and 0.01 eV of Gaussian smearing. The meta-GGA r²SCAN and the screened hybrid HSE06 each relaxed all the atoms, at a fixed lattice. Each cell is a periodic stack of 200 to 350 atoms or so, and a charge's images are corrected for in a model of layered dielectrics. Each charge has the lowest form that a search found near that site with the charge kept at the defect. Where a level lies outside the stack's gap, one of its charges is only metastable, and may lie several eV over a form that gives its carrier to the bands. A layer's band edges are calculated apart, in the same functional on a k-mesh, and lined up by the potential at its inner atoms. They are the bulk material's, and lack a thin layer's confinement, though a monolayer's are those of the lone sheet. A crystal's have r²SCAN's shift from spin–orbit coupling, which nothing else has, and a glass's lie in the tails of its bands. Against 10 measured levels of dangling bonds at Si and SiC under SiO₂, HSE06 was 0.58 eV off on average (28% of the gap). That failed our check, as it did no better between like cases than predicting no change. On Si its +1/0 levels were on average 0.31 eV too low (28%), and its 0/−1 levels 0.13 eV too high (12%). On SiC those of a C adatom over a second-layer C, which may not be the measured centre, were 2.01 eV too high (62%). On the hollow site, which was tried afterwards, its +1/0 level was 0.43 eV too low (13%), and its 0/−1 level 0.92 eV too high (28%). Against 46 measured levels of main-group defects in bulk crystals, placed in the middle of such stacks' channels, HSE06 gave a value for 43, and was 0.13 eV off on average (7% of the gap). That missed our marks, but beat predicting no change between like cases. Against 24 measured levels of transition metals placed likewise, HSE06 was 0.18 eV off on average (13% of the gap). That passed our check. Against 9 measured levels in insulators, which are less surely assigned, HSE06 gave a value for 7, and was 0.54 eV off on average (8% of the insulator's calculated gap), mostly too low. That missed our marks, but beat predicting no change between like cases. Against 36 measured valence offsets at insulators, HSE06 was 0.73 eV off on average (36% of their size), mostly too low. That missed our marks, but beat predicting no change between like cases. HSE06's isotropic hyperfine couplings were a median of 22% from 9 measured ones. That missed our marks, but beat predicting no change between like cases. On Al₂O₃ on GaN(0001): The disorder of so small a cell leaves a built-in field of about 0.9 V/nm in the film, in HSE06, which shifts its levels with depth. The Al₂O₃ has partly ordered, following the crystal, with its O in five planes, so it is no true glass, though its band edges are taken as the glass's."], "members": [{"member": "1.6 Å into the GaN from interface 2, the N face, (000-1), of GaN under Al₂O₃ (at Ga26, which was bonded to four N)", "note": "In HSE06 these two charges are never the lowest together. In HSE06's charge +4, +3, +2 and +1 a neighbouring N has moved into the vacant site and left its own, which makes another defect. So a level between such a charge and another joins two different defects.", "HSE06": 1.13, "HISS": 0.89, "TASK": 0.47, "r²SCAN": 0.37}, {"member": "4.2 Å into the GaN from interface 2, the N face, (000-1), of GaN under Al₂O₃ (at Ga53, which was bonded to four N)", "note": "In HSE06 these two charges are never the lowest together. In HSE06's charge +4, +3 and +2 a neighbouring N has moved into the vacant site and left its own, which makes another defect. So a level between such a charge and another joins two different defects. In HSE06 these atoms have left their sites in the clean stack, by up to 3.0 Å: in charge +3, N36. The energies and levels of such a charge include that rearrangement. In charge +4 the atoms ended in different forms in HSE06 and r²SCAN, so part of their difference is one of structure. ", "HSE06": 0.71, "HISS": 1.27, "TASK": 0.03, "r²SCAN": 0.05}, {"member": "6.1 Å into the GaN from interface 1, the Ga face, (0001), of GaN under Al₂O₃ (at Ga86, which was bonded to four N)", "note": "In HSE06 these two charges are never the lowest together. In HSE06's charge +4, +3 and +2 a neighbouring N has moved into the vacant site and left its own, which makes another defect. So a level between such a charge and another joins two different defects. In charge +4 and +3 the atoms ended in different forms in HSE06 and r²SCAN, so part of their difference is one of structure. A cell of twice the area moves HSE06's energy of charge +4 by +0.25 eV, +3 by +0.21 eV and +2 by +0.17 eV, so the values aren't converged to better than that.", "HSE06": 0.72, "HISS": 1.44, "TASK": 0.03, "r²SCAN": 0.06}], "agreement": {"margin": 0.05, "HISS against HSE06": {"on_each_member's_sign": {"agree": 3, "disagree": 0}, "on_each_pair's_order": {"agree": 0, "disagree": 2, "too_close_to_tell": 1}, "mean_difference": 0.347, "mean_absolute_difference_as_percent_of_the_mean_size": 59.4, "mean_absolute_difference_in_changes_between_members_as_percent_of_their_mean_size": 228.6}, "TASK against HSE06": {"on_each_member's_sign": {"agree": 1, "disagree": 0, "too_close_to_tell": 2}, "on_each_pair's_order": {"agree": 2, "disagree": 0, "too_close_to_tell": 1}, "mean_difference": -0.677, "mean_absolute_difference_as_percent_of_the_mean_size": 79.3, "mean_absolute_difference_in_changes_between_members_as_percent_of_their_mean_size": 7.1}, "r²SCAN against HSE06": {"on_each_member's_sign": {"agree": 2, "disagree": 0, "too_close_to_tell": 1}, "on_each_pair's_order": {"agree": 2, "disagree": 0, "too_close_to_tell": 1}, "mean_difference": -0.693, "mean_absolute_difference_as_percent_of_the_mean_size": 81.3, "mean_absolute_difference_in_changes_between_members_as_percent_of_their_mean_size": 23.8}}}, {"quantity": "the level 0/−1, in eV over the valence edge of GaN", "methods_and_checks": ["Plane-wave PAW DFT, with waves that fade out about a cutoff of 510 eV and end at 561, the one k-point (¼, ¼, ¼) and 0.01 eV of Gaussian smearing. The meta-GGA r²SCAN and the screened hybrid HSE06 each relaxed all the atoms, at a fixed lattice. Each cell is a periodic stack of 200 to 350 atoms or so, and a charge's images are corrected for in a model of layered dielectrics. Each charge has the lowest form that a search found near that site with the charge kept at the defect. Where a level lies outside the stack's gap, one of its charges is only metastable, and may lie several eV over a form that gives its carrier to the bands. A layer's band edges are calculated apart, in the same functional on a k-mesh, and lined up by the potential at its inner atoms. They are the bulk material's, and lack a thin layer's confinement, though a monolayer's are those of the lone sheet. A crystal's have r²SCAN's shift from spin–orbit coupling, which nothing else has, and a glass's lie in the tails of its bands. Against 10 measured levels of dangling bonds at Si and SiC under SiO₂, HSE06 was 0.58 eV off on average (28% of the gap). That failed our check, as it did no better between like cases than predicting no change. On Si its +1/0 levels were on average 0.31 eV too low (28%), and its 0/−1 levels 0.13 eV too high (12%). On SiC those of a C adatom over a second-layer C, which may not be the measured centre, were 2.01 eV too high (62%). On the hollow site, which was tried afterwards, its +1/0 level was 0.43 eV too low (13%), and its 0/−1 level 0.92 eV too high (28%). Against 46 measured levels of main-group defects in bulk crystals, placed in the middle of such stacks' channels, HSE06 gave a value for 43, and was 0.13 eV off on average (7% of the gap). That missed our marks, but beat predicting no change between like cases. Against 24 measured levels of transition metals placed likewise, HSE06 was 0.18 eV off on average (13% of the gap). That passed our check. Against 9 measured levels in insulators, which are less surely assigned, HSE06 gave a value for 7, and was 0.54 eV off on average (8% of the insulator's calculated gap), mostly too low. That missed our marks, but beat predicting no change between like cases. Against 36 measured valence offsets at insulators, HSE06 was 0.73 eV off on average (36% of their size), mostly too low. That missed our marks, but beat predicting no change between like cases. HSE06's isotropic hyperfine couplings were a median of 22% from 9 measured ones. That missed our marks, but beat predicting no change between like cases. On Al₂O₃ on GaN(0001): The disorder of so small a cell leaves a built-in field of about 0.9 V/nm in the film, in HSE06, which shifts its levels with depth. The Al₂O₃ has partly ordered, following the crystal, with its O in five planes, so it is no true glass, though its band edges are taken as the glass's."], "members": [{"member": "1.6 Å into the GaN from interface 2, the N face, (000-1), of GaN under Al₂O₃ (at Ga26, which was bonded to four N)", "note": "In HSE06 these two charges are never the lowest together. In HSE06's charge +4, +3, +2 and +1 a neighbouring N has moved into the vacant site and left its own, which makes another defect. So a level between such a charge and another joins two different defects.", "HSE06": 1.4, "HISS": 1.81, "TASK": 0.87, "r²SCAN": 0.93}, {"member": "4.2 Å into the GaN from interface 2, the N face, (000-1), of GaN under Al₂O₃ (at Ga53, which was bonded to four N)", "note": "In HSE06's charge +4, +3 and +2 a neighbouring N has moved into the vacant site and left its own, which makes another defect. So a level between such a charge and another joins two different defects. In HSE06 these atoms have left their sites in the clean stack, by up to 3.0 Å: in charge +3, N36. The energies and levels of such a charge include that rearrangement. In charge +4 the atoms ended in different forms in HSE06 and r²SCAN, so part of their difference is one of structure. ", "HSE06": 1.46, "HISS": 1.85, "TASK": 0.95, "r²SCAN": 1.0}, {"member": "6.1 Å into the GaN from interface 1, the Ga face, (0001), of GaN under Al₂O₃ (at Ga86, which was bonded to four N)", "note": "In HSE06's charge +4, +3 and +2 a neighbouring N has moved into the vacant site and left its own, which makes another defect. So a level between such a charge and another joins two different defects. In charge +4 and +3 the atoms ended in different forms in HSE06 and r²SCAN, so part of their difference is one of structure. A cell of twice the area moves HSE06's energy of charge +4 by +0.25 eV, +3 by +0.21 eV and +2 by +0.17 eV, so the values aren't converged to better than that.", "HSE06": 1.41, "HISS": 1.67, "TASK": 0.93, "r²SCAN": 0.97}], "agreement": {"margin": 0.05, "HISS against HSE06": {"on_each_member's_sign": {"agree": 3, "disagree": 0}, "on_each_pair's_order": {"agree": 0, "disagree": 0, "too_close_to_tell": 3}, "mean_difference": 0.353, "mean_absolute_difference_as_percent_of_the_mean_size": 24.8, "mean_absolute_difference_in_changes_between_members_as_percent_of_their_mean_size": null}, "TASK against HSE06": {"on_each_member's_sign": {"agree": 3, "disagree": 0}, "on_each_pair's_order": {"agree": 1, "disagree": 0, "too_close_to_tell": 2}, "mean_difference": -0.507, "mean_absolute_difference_as_percent_of_the_mean_size": 35.6, "mean_absolute_difference_in_changes_between_members_as_percent_of_their_mean_size": null}, "r²SCAN against HSE06": {"on_each_member's_sign": {"agree": 3, "disagree": 0}, "on_each_pair's_order": {"agree": 1, "disagree": 0, "too_close_to_tell": 2}, "mean_difference": -0.457, "mean_absolute_difference_as_percent_of_the_mean_size": 32.1, "mean_absolute_difference_in_changes_between_members_as_percent_of_their_mean_size": null}}}, {"quantity": "the level −1/−2, in eV over the valence edge of GaN", "methods_and_checks": ["Plane-wave PAW DFT, with waves that fade out about a cutoff of 510 eV and end at 561, the one k-point (¼, ¼, ¼) and 0.01 eV of Gaussian smearing. The meta-GGA r²SCAN and the screened hybrid HSE06 each relaxed all the atoms, at a fixed lattice. Each cell is a periodic stack of 200 to 350 atoms or so, and a charge's images are corrected for in a model of layered dielectrics. Each charge has the lowest form that a search found near that site with the charge kept at the defect. Where a level lies outside the stack's gap, one of its charges is only metastable, and may lie several eV over a form that gives its carrier to the bands. A layer's band edges are calculated apart, in the same functional on a k-mesh, and lined up by the potential at its inner atoms. They are the bulk material's, and lack a thin layer's confinement, though a monolayer's are those of the lone sheet. A crystal's have r²SCAN's shift from spin–orbit coupling, which nothing else has, and a glass's lie in the tails of its bands. Against 10 measured levels of dangling bonds at Si and SiC under SiO₂, HSE06 was 0.58 eV off on average (28% of the gap). That failed our check, as it did no better between like cases than predicting no change. On Si its +1/0 levels were on average 0.31 eV too low (28%), and its 0/−1 levels 0.13 eV too high (12%). On SiC those of a C adatom over a second-layer C, which may not be the measured centre, were 2.01 eV too high (62%). On the hollow site, which was tried afterwards, its +1/0 level was 0.43 eV too low (13%), and its 0/−1 level 0.92 eV too high (28%). Against 46 measured levels of main-group defects in bulk crystals, placed in the middle of such stacks' channels, HSE06 gave a value for 43, and was 0.13 eV off on average (7% of the gap). That missed our marks, but beat predicting no change between like cases. Against 24 measured levels of transition metals placed likewise, HSE06 was 0.18 eV off on average (13% of the gap). That passed our check. Against 9 measured levels in insulators, which are less surely assigned, HSE06 gave a value for 7, and was 0.54 eV off on average (8% of the insulator's calculated gap), mostly too low. That missed our marks, but beat predicting no change between like cases. Against 36 measured valence offsets at insulators, HSE06 was 0.73 eV off on average (36% of their size), mostly too low. That missed our marks, but beat predicting no change between like cases. HSE06's isotropic hyperfine couplings were a median of 22% from 9 measured ones. That missed our marks, but beat predicting no change between like cases. On Al₂O₃ on GaN(0001): The disorder of so small a cell leaves a built-in field of about 0.9 V/nm in the film, in HSE06, which shifts its levels with depth. The Al₂O₃ has partly ordered, following the crystal, with its O in five planes, so it is no true glass, though its band edges are taken as the glass's."], "members": [{"member": "1.6 Å into the GaN from interface 2, the N face, (000-1), of GaN under Al₂O₃ (at Ga26, which was bonded to four N)", "note": "In HSE06's charge +4, +3, +2 and +1 a neighbouring N has moved into the vacant site and left its own, which makes another defect. So a level between such a charge and another joins two different defects.", "HSE06": 2.05, "HISS": 2.5, "TASK": 1.5, "r²SCAN": 1.54}, {"member": "4.2 Å into the GaN from interface 2, the N face, (000-1), of GaN under Al₂O₃ (at Ga53, which was bonded to four N)", "note": "In HSE06's charge +4, +3 and +2 a neighbouring N has moved into the vacant site and left its own, which makes another defect. So a level between such a charge and another joins two different defects. In HSE06 these atoms have left their sites in the clean stack, by up to 3.0 Å: in charge +3, N36. The energies and levels of such a charge include that rearrangement. In charge +4 the atoms ended in different forms in HSE06 and r²SCAN, so part of their difference is one of structure. ", "HSE06": 1.85, "HISS": 2.28, "TASK": 1.33, "r²SCAN": 1.38}, {"member": "6.1 Å into the GaN from interface 1, the Ga face, (0001), of GaN under Al₂O₃ (at Ga86, which was bonded to four N)", "note": "In HSE06's charge +4, +3 and +2 a neighbouring N has moved into the vacant site and left its own, which makes another defect. So a level between such a charge and another joins two different defects. In charge +4 and +3 the atoms ended in different forms in HSE06 and r²SCAN, so part of their difference is one of structure. A cell of twice the area moves HSE06's energy of charge +4 by +0.25 eV, +3 by +0.21 eV and +2 by +0.17 eV, so the values aren't converged to better than that.", "HSE06": 1.84, "HISS": 2.28, "TASK": 1.34, "r²SCAN": 1.37}], "agreement": {"margin": 0.05, "HISS against HSE06": {"on_each_member's_sign": {"agree": 3, "disagree": 0}, "on_each_pair's_order": {"agree": 2, "disagree": 0, "too_close_to_tell": 1}, "mean_difference": 0.44, "mean_absolute_difference_as_percent_of_the_mean_size": 23.0, "mean_absolute_difference_in_changes_between_members_as_percent_of_their_mean_size": 9.5}, "TASK against HSE06": {"on_each_member's_sign": {"agree": 3, "disagree": 0}, "on_each_pair's_order": {"agree": 2, "disagree": 0, "too_close_to_tell": 1}, "mean_difference": -0.523, "mean_absolute_difference_as_percent_of_the_mean_size": 27.4, "mean_absolute_difference_in_changes_between_members_as_percent_of_their_mean_size": 23.8}, "r²SCAN against HSE06": {"on_each_member's_sign": {"agree": 3, "disagree": 0}, "on_each_pair's_order": {"agree": 2, "disagree": 0, "too_close_to_tell": 1}, "mean_difference": -0.483, "mean_absolute_difference_as_percent_of_the_mean_size": 25.3, "mean_absolute_difference_in_changes_between_members_as_percent_of_their_mean_size": 19.0}}}, {"quantity": "the level −2/−3, in eV over the valence edge of GaN", "methods_and_checks": ["Plane-wave PAW DFT, with waves that fade out about a cutoff of 510 eV and end at 561, the one k-point (¼, ¼, ¼) and 0.01 eV of Gaussian smearing. The meta-GGA r²SCAN and the screened hybrid HSE06 each relaxed all the atoms, at a fixed lattice. Each cell is a periodic stack of 200 to 350 atoms or so, and a charge's images are corrected for in a model of layered dielectrics. Each charge has the lowest form that a search found near that site with the charge kept at the defect. Where a level lies outside the stack's gap, one of its charges is only metastable, and may lie several eV over a form that gives its carrier to the bands. A layer's band edges are calculated apart, in the same functional on a k-mesh, and lined up by the potential at its inner atoms. They are the bulk material's, and lack a thin layer's confinement, though a monolayer's are those of the lone sheet. A crystal's have r²SCAN's shift from spin–orbit coupling, which nothing else has, and a glass's lie in the tails of its bands. Against 10 measured levels of dangling bonds at Si and SiC under SiO₂, HSE06 was 0.58 eV off on average (28% of the gap). That failed our check, as it did no better between like cases than predicting no change. On Si its +1/0 levels were on average 0.31 eV too low (28%), and its 0/−1 levels 0.13 eV too high (12%). On SiC those of a C adatom over a second-layer C, which may not be the measured centre, were 2.01 eV too high (62%). On the hollow site, which was tried afterwards, its +1/0 level was 0.43 eV too low (13%), and its 0/−1 level 0.92 eV too high (28%). Against 46 measured levels of main-group defects in bulk crystals, placed in the middle of such stacks' channels, HSE06 gave a value for 43, and was 0.13 eV off on average (7% of the gap). That missed our marks, but beat predicting no change between like cases. Against 24 measured levels of transition metals placed likewise, HSE06 was 0.18 eV off on average (13% of the gap). That passed our check. Against 9 measured levels in insulators, which are less surely assigned, HSE06 gave a value for 7, and was 0.54 eV off on average (8% of the insulator's calculated gap), mostly too low. That missed our marks, but beat predicting no change between like cases. Against 36 measured valence offsets at insulators, HSE06 was 0.73 eV off on average (36% of their size), mostly too low. That missed our marks, but beat predicting no change between like cases. HSE06's isotropic hyperfine couplings were a median of 22% from 9 measured ones. That missed our marks, but beat predicting no change between like cases. On Al₂O₃ on GaN(0001): The disorder of so small a cell leaves a built-in field of about 0.9 V/nm in the film, in HSE06, which shifts its levels with depth. The Al₂O₃ has partly ordered, following the crystal, with its O in five planes, so it is no true glass, though its band edges are taken as the glass's."], "members": [{"member": "1.6 Å into the GaN from interface 2, the N face, (000-1), of GaN under Al₂O₃ (at Ga26, which was bonded to four N)", "note": "In HSE06's charge +4, +3, +2 and +1 a neighbouring N has moved into the vacant site and left its own, which makes another defect. So a level between such a charge and another joins two different defects.", "HSE06": 2.75, "HISS": 3.23, "TASK": 2.2, "r²SCAN": 2.21}, {"member": "4.2 Å into the GaN from interface 2, the N face, (000-1), of GaN under Al₂O₃ (at Ga53, which was bonded to four N)", "note": "In HSE06's charge +4, +3 and +2 a neighbouring N has moved into the vacant site and left its own, which makes another defect. So a level between such a charge and another joins two different defects. In HSE06 these atoms have left their sites in the clean stack, by up to 3.0 Å: in charge +3, N36. The energies and levels of such a charge include that rearrangement. In charge +4 the atoms ended in different forms in HSE06 and r²SCAN, so part of their difference is one of structure. ", "HSE06": 2.27, "HISS": 2.69, "TASK": 1.77, "r²SCAN": 1.82}, {"member": "6.1 Å into the GaN from interface 1, the Ga face, (0001), of GaN under Al₂O₃ (at Ga86, which was bonded to four N)", "note": "In HSE06's charge +4, +3 and +2 a neighbouring N has moved into the vacant site and left its own, which makes another defect. So a level between such a charge and another joins two different defects. In charge +4 and +3 the atoms ended in different forms in HSE06 and r²SCAN, so part of their difference is one of structure. A cell of twice the area moves HSE06's energy of charge +4 by +0.25 eV, +3 by +0.21 eV and +2 by +0.17 eV, so the values aren't converged to better than that.", "HSE06": 2.23, "HISS": 2.69, "TASK": 1.75, "r²SCAN": 1.74}], "agreement": {"margin": 0.05, "HISS against HSE06": {"on_each_member's_sign": {"agree": 3, "disagree": 0}, "on_each_pair's_order": {"agree": 2, "disagree": 0, "too_close_to_tell": 1}, "mean_difference": 0.453, "mean_absolute_difference_as_percent_of_the_mean_size": 18.8, "mean_absolute_difference_in_changes_between_members_as_percent_of_their_mean_size": 11.5}, "TASK against HSE06": {"on_each_member's_sign": {"agree": 3, "disagree": 0}, "on_each_pair's_order": {"agree": 2, "disagree": 0, "too_close_to_tell": 1}, "mean_difference": -0.51, "mean_absolute_difference_as_percent_of_the_mean_size": 21.1, "mean_absolute_difference_in_changes_between_members_as_percent_of_their_mean_size": 13.5}, "r²SCAN against HSE06": {"on_each_member's_sign": {"agree": 3, "disagree": 0}, "on_each_pair's_order": {"agree": 2, "disagree": 0, "too_close_to_tell": 1}, "mean_difference": -0.493, "mean_absolute_difference_as_percent_of_the_mean_size": 20.4, "mean_absolute_difference_in_changes_between_members_as_percent_of_their_mean_size": 17.3}}}, {"quantity": "the formation energy of charge +4, in eV, with atoms exchanged with their elements and the Fermi level at the valence edge of GaN", "methods_and_checks": ["Plane-wave PAW DFT, with waves that fade out about a cutoff of 510 eV and end at 561, the one k-point (¼, ¼, ¼) and 0.01 eV of Gaussian smearing. The meta-GGA r²SCAN and the screened hybrid HSE06 each relaxed all the atoms, at a fixed lattice. Each cell is a periodic stack of 200 to 350 atoms or so, and a charge's images are corrected for in a model of layered dielectrics. Each charge has the lowest form that a search found near that site with the charge kept at the defect. Where a level lies outside the stack's gap, one of its charges is only metastable, and may lie several eV over a form that gives its carrier to the bands. A layer's band edges are calculated apart, in the same functional on a k-mesh, and lined up by the potential at its inner atoms. They are the bulk material's, and lack a thin layer's confinement, though a monolayer's are those of the lone sheet. A crystal's have r²SCAN's shift from spin–orbit coupling, which nothing else has, and a glass's lie in the tails of its bands. Against 10 measured levels of dangling bonds at Si and SiC under SiO₂, HSE06 was 0.58 eV off on average (28% of the gap). That failed our check, as it did no better between like cases than predicting no change. On Si its +1/0 levels were on average 0.31 eV too low (28%), and its 0/−1 levels 0.13 eV too high (12%). On SiC those of a C adatom over a second-layer C, which may not be the measured centre, were 2.01 eV too high (62%). On the hollow site, which was tried afterwards, its +1/0 level was 0.43 eV too low (13%), and its 0/−1 level 0.92 eV too high (28%). Against 46 measured levels of main-group defects in bulk crystals, placed in the middle of such stacks' channels, HSE06 gave a value for 43, and was 0.13 eV off on average (7% of the gap). That missed our marks, but beat predicting no change between like cases. Against 24 measured levels of transition metals placed likewise, HSE06 was 0.18 eV off on average (13% of the gap). That passed our check. Against 9 measured levels in insulators, which are less surely assigned, HSE06 gave a value for 7, and was 0.54 eV off on average (8% of the insulator's calculated gap), mostly too low. That missed our marks, but beat predicting no change between like cases. Against 36 measured valence offsets at insulators, HSE06 was 0.73 eV off on average (36% of their size), mostly too low. That missed our marks, but beat predicting no change between like cases. HSE06's isotropic hyperfine couplings were a median of 22% from 9 measured ones. That missed our marks, but beat predicting no change between like cases. On Al₂O₃ on GaN(0001): The disorder of so small a cell leaves a built-in field of about 0.9 V/nm in the film, in HSE06, which shifts its levels with depth. The Al₂O₃ has partly ordered, following the crystal, with its O in five planes, so it is no true glass, though its band edges are taken as the glass's."], "members": [{"member": "1.6 Å into the GaN from interface 2, the N face, (000-1), of GaN under Al₂O₃ (at Ga26, which was bonded to four N)", "note": "In HSE06's charge +4, +3, +2 and +1 a neighbouring N has moved into the vacant site and left its own, which makes another defect. So a level between such a charge and another joins two different defects.", "HSE06": 3.66, "HISS": 2.67, "r²SCAN": 6.07}, {"member": "4.2 Å into the GaN from interface 2, the N face, (000-1), of GaN under Al₂O₃ (at Ga53, which was bonded to four N)", "note": "In HSE06's charge +4, +3 and +2 a neighbouring N has moved into the vacant site and left its own, which makes another defect. So a level between such a charge and another joins two different defects. In HSE06 these atoms have left their sites in the clean stack, by up to 3.0 Å: in charge +3, N36. The energies and levels of such a charge include that rearrangement. In charge +4 the atoms ended in different forms in HSE06 and r²SCAN, so part of their difference is one of structure. ", "HSE06": 5.01, "HISS": 4.23, "r²SCAN": 7.4}, {"member": "6.1 Å into the GaN from interface 1, the Ga face, (0001), of GaN under Al₂O₃ (at Ga86, which was bonded to four N)", "note": "In HSE06's charge +4, +3 and +2 a neighbouring N has moved into the vacant site and left its own, which makes another defect. So a level between such a charge and another joins two different defects. In charge +4 and +3 the atoms ended in different forms in HSE06 and r²SCAN, so part of their difference is one of structure. A cell of twice the area moves HSE06's energy of charge +4 by +0.25 eV, +3 by +0.21 eV and +2 by +0.17 eV, so the values aren't converged to better than that.", "HSE06": 4.56, "HISS": 3.71, "r²SCAN": 7.0}], "agreement": {"margin": 0.05, "all methods": {"on_each_member's_sign": {"agree": 3, "disagree": 0}, "on_each_pair's_order": {"agree": 3, "disagree": 0}}, "HISS against HSE06": {"on_each_member's_sign": {"agree": 3, "disagree": 0}, "on_each_pair's_order": {"agree": 3, "disagree": 0}, "mean_difference": -0.873, "mean_absolute_difference_as_percent_of_the_mean_size": 19.8, "mean_absolute_difference_in_changes_between_members_as_percent_of_their_mean_size": 15.6}, "r²SCAN against HSE06": {"on_each_member's_sign": {"agree": 3, "disagree": 0}, "on_each_pair's_order": {"agree": 3, "disagree": 0}, "mean_difference": 2.41, "mean_absolute_difference_as_percent_of_the_mean_size": 54.7, "mean_absolute_difference_in_changes_between_members_as_percent_of_their_mean_size": 3.7}}}, {"quantity": "the formation energy of charge +3, in eV, with atoms exchanged with their elements and the Fermi level at the valence edge of GaN", "methods_and_checks": ["Plane-wave PAW DFT, with waves that fade out about a cutoff of 510 eV and end at 561, the one k-point (¼, ¼, ¼) and 0.01 eV of Gaussian smearing. The meta-GGA r²SCAN and the screened hybrid HSE06 each relaxed all the atoms, at a fixed lattice. Each cell is a periodic stack of 200 to 350 atoms or so, and a charge's images are corrected for in a model of layered dielectrics. Each charge has the lowest form that a search found near that site with the charge kept at the defect. Where a level lies outside the stack's gap, one of its charges is only metastable, and may lie several eV over a form that gives its carrier to the bands. A layer's band edges are calculated apart, in the same functional on a k-mesh, and lined up by the potential at its inner atoms. They are the bulk material's, and lack a thin layer's confinement, though a monolayer's are those of the lone sheet. A crystal's have r²SCAN's shift from spin–orbit coupling, which nothing else has, and a glass's lie in the tails of its bands. Against 10 measured levels of dangling bonds at Si and SiC under SiO₂, HSE06 was 0.58 eV off on average (28% of the gap). That failed our check, as it did no better between like cases than predicting no change. On Si its +1/0 levels were on average 0.31 eV too low (28%), and its 0/−1 levels 0.13 eV too high (12%). On SiC those of a C adatom over a second-layer C, which may not be the measured centre, were 2.01 eV too high (62%). On the hollow site, which was tried afterwards, its +1/0 level was 0.43 eV too low (13%), and its 0/−1 level 0.92 eV too high (28%). Against 46 measured levels of main-group defects in bulk crystals, placed in the middle of such stacks' channels, HSE06 gave a value for 43, and was 0.13 eV off on average (7% of the gap). That missed our marks, but beat predicting no change between like cases. Against 24 measured levels of transition metals placed likewise, HSE06 was 0.18 eV off on average (13% of the gap). That passed our check. Against 9 measured levels in insulators, which are less surely assigned, HSE06 gave a value for 7, and was 0.54 eV off on average (8% of the insulator's calculated gap), mostly too low. That missed our marks, but beat predicting no change between like cases. Against 36 measured valence offsets at insulators, HSE06 was 0.73 eV off on average (36% of their size), mostly too low. That missed our marks, but beat predicting no change between like cases. HSE06's isotropic hyperfine couplings were a median of 22% from 9 measured ones. That missed our marks, but beat predicting no change between like cases. On Al₂O₃ on GaN(0001): The disorder of so small a cell leaves a built-in field of about 0.9 V/nm in the film, in HSE06, which shifts its levels with depth. The Al₂O₃ has partly ordered, following the crystal, with its O in five planes, so it is no true glass, though its band edges are taken as the glass's."], "members": [{"member": "1.6 Å into the GaN from interface 2, the N face, (000-1), of GaN under Al₂O₃ (at Ga26, which was bonded to four N)", "note": "In HSE06's charge +4, +3, +2 and +1 a neighbouring N has moved into the vacant site and left its own, which makes another defect. So a level between such a charge and another joins two different defects.", "HSE06": 3.58, "HISS": 2.99, "r²SCAN": 5.46}, {"member": "4.2 Å into the GaN from interface 2, the N face, (000-1), of GaN under Al₂O₃ (at Ga53, which was bonded to four N)", "note": "In HSE06's charge +4, +3 and +2 a neighbouring N has moved into the vacant site and left its own, which makes another defect. So a level between such a charge and another joins two different defects. In HSE06 these atoms have left their sites in the clean stack, by up to 3.0 Å: in charge +3, N36. The energies and levels of such a charge include that rearrangement. In charge +4 the atoms ended in different forms in HSE06 and r²SCAN, so part of their difference is one of structure. ", "HSE06": 5.04, "HISS": 4.49, "r²SCAN": 6.9}, {"member": "6.1 Å into the GaN from interface 1, the Ga face, (0001), of GaN under Al₂O₃ (at Ga86, which was bonded to four N)", "note": "In HSE06's charge +4, +3 and +2 a neighbouring N has moved into the vacant site and left its own, which makes another defect. So a level between such a charge and another joins two different defects. In charge +4 and +3 the atoms ended in different forms in HSE06 and r²SCAN, so part of their difference is one of structure. A cell of twice the area moves HSE06's energy of charge +4 by +0.25 eV, +3 by +0.21 eV and +2 by +0.17 eV, so the values aren't converged to better than that.", "HSE06": 4.83, "HISS": 4.33, "r²SCAN": 6.66}], "agreement": {"margin": 0.05, "all methods": {"on_each_member's_sign": {"agree": 3, "disagree": 0}, "on_each_pair's_order": {"agree": 3, "disagree": 0}}, "HISS against HSE06": {"on_each_member's_sign": {"agree": 3, "disagree": 0}, "on_each_pair's_order": {"agree": 3, "disagree": 0}, "mean_difference": -0.547, "mean_absolute_difference_as_percent_of_the_mean_size": 12.2, "mean_absolute_difference_in_changes_between_members_as_percent_of_their_mean_size": 6.2}, "r²SCAN against HSE06": {"on_each_member's_sign": {"agree": 3, "disagree": 0}, "on_each_pair's_order": {"agree": 3, "disagree": 0}, "mean_difference": 1.86, "mean_absolute_difference_as_percent_of_the_mean_size": 41.4, "mean_absolute_difference_in_changes_between_members_as_percent_of_their_mean_size": 3.4}}}, {"quantity": "the formation energy of charge +2, in eV, with atoms exchanged with their elements and the Fermi level at the valence edge of GaN", "methods_and_checks": ["Plane-wave PAW DFT, with waves that fade out about a cutoff of 510 eV and end at 561, the one k-point (¼, ¼, ¼) and 0.01 eV of Gaussian smearing. The meta-GGA r²SCAN and the screened hybrid HSE06 each relaxed all the atoms, at a fixed lattice. Each cell is a periodic stack of 200 to 350 atoms or so, and a charge's images are corrected for in a model of layered dielectrics. Each charge has the lowest form that a search found near that site with the charge kept at the defect. Where a level lies outside the stack's gap, one of its charges is only metastable, and may lie several eV over a form that gives its carrier to the bands. A layer's band edges are calculated apart, in the same functional on a k-mesh, and lined up by the potential at its inner atoms. They are the bulk material's, and lack a thin layer's confinement, though a monolayer's are those of the lone sheet. A crystal's have r²SCAN's shift from spin–orbit coupling, which nothing else has, and a glass's lie in the tails of its bands. Against 10 measured levels of dangling bonds at Si and SiC under SiO₂, HSE06 was 0.58 eV off on average (28% of the gap). That failed our check, as it did no better between like cases than predicting no change. On Si its +1/0 levels were on average 0.31 eV too low (28%), and its 0/−1 levels 0.13 eV too high (12%). On SiC those of a C adatom over a second-layer C, which may not be the measured centre, were 2.01 eV too high (62%). On the hollow site, which was tried afterwards, its +1/0 level was 0.43 eV too low (13%), and its 0/−1 level 0.92 eV too high (28%). Against 46 measured levels of main-group defects in bulk crystals, placed in the middle of such stacks' channels, HSE06 gave a value for 43, and was 0.13 eV off on average (7% of the gap). That missed our marks, but beat predicting no change between like cases. Against 24 measured levels of transition metals placed likewise, HSE06 was 0.18 eV off on average (13% of the gap). That passed our check. Against 9 measured levels in insulators, which are less surely assigned, HSE06 gave a value for 7, and was 0.54 eV off on average (8% of the insulator's calculated gap), mostly too low. That missed our marks, but beat predicting no change between like cases. Against 36 measured valence offsets at insulators, HSE06 was 0.73 eV off on average (36% of their size), mostly too low. That missed our marks, but beat predicting no change between like cases. HSE06's isotropic hyperfine couplings were a median of 22% from 9 measured ones. That missed our marks, but beat predicting no change between like cases. On Al₂O₃ on GaN(0001): The disorder of so small a cell leaves a built-in field of about 0.9 V/nm in the film, in HSE06, which shifts its levels with depth. The Al₂O₃ has partly ordered, following the crystal, with its O in five planes, so it is no true glass, though its band edges are taken as the glass's."], "members": [{"member": "1.6 Å into the GaN from interface 2, the N face, (000-1), of GaN under Al₂O₃ (at Ga26, which was bonded to four N)", "note": "In HSE06's charge +4, +3, +2 and +1 a neighbouring N has moved into the vacant site and left its own, which makes another defect. So a level between such a charge and another joins two different defects.", "HSE06": 4.52, "HISS": 4.22, "r²SCAN": 5.81}, {"member": "4.2 Å into the GaN from interface 2, the N face, (000-1), of GaN under Al₂O₃ (at Ga53, which was bonded to four N)", "note": "In HSE06's charge +4, +3 and +2 a neighbouring N has moved into the vacant site and left its own, which makes another defect. So a level between such a charge and another joins two different defects. In HSE06 these atoms have left their sites in the clean stack, by up to 3.0 Å: in charge +3, N36. The energies and levels of such a charge include that rearrangement. In charge +4 the atoms ended in different forms in HSE06 and r²SCAN, so part of their difference is one of structure. ", "HSE06": 6.05, "HISS": 6.16, "r²SCAN": 7.33}, {"member": "6.1 Å into the GaN from interface 1, the Ga face, (0001), of GaN under Al₂O₃ (at Ga86, which was bonded to four N)", "note": "In HSE06's charge +4, +3 and +2 a neighbouring N has moved into the vacant site and left its own, which makes another defect. So a level between such a charge and another joins two different defects. In charge +4 and +3 the atoms ended in different forms in HSE06 and r²SCAN, so part of their difference is one of structure. A cell of twice the area moves HSE06's energy of charge +4 by +0.25 eV, +3 by +0.21 eV and +2 by +0.17 eV, so the values aren't converged to better than that.", "HSE06": 5.82, "HISS": 5.51, "r²SCAN": 7.1}], "agreement": {"margin": 0.05, "all methods": {"on_each_member's_sign": {"agree": 3, "disagree": 0}, "on_each_pair's_order": {"agree": 3, "disagree": 0}}, "HISS against HSE06": {"on_each_member's_sign": {"agree": 3, "disagree": 0}, "on_each_pair's_order": {"agree": 3, "disagree": 0}, "mean_difference": -0.167, "mean_absolute_difference_as_percent_of_the_mean_size": 4.4, "mean_absolute_difference_in_changes_between_members_as_percent_of_their_mean_size": 27.5}, "r²SCAN against HSE06": {"on_each_member's_sign": {"agree": 3, "disagree": 0}, "on_each_pair's_order": {"agree": 3, "disagree": 0}, "mean_difference": 1.28, "mean_absolute_difference_as_percent_of_the_mean_size": 23.5, "mean_absolute_difference_in_changes_between_members_as_percent_of_their_mean_size": 0.7}}}, {"quantity": "the formation energy of charge +1, in eV, with atoms exchanged with their elements and the Fermi level at the valence edge of GaN", "methods_and_checks": ["Plane-wave PAW DFT, with waves that fade out about a cutoff of 510 eV and end at 561, the one k-point (¼, ¼, ¼) and 0.01 eV of Gaussian smearing. The meta-GGA r²SCAN and the screened hybrid HSE06 each relaxed all the atoms, at a fixed lattice. Each cell is a periodic stack of 200 to 350 atoms or so, and a charge's images are corrected for in a model of layered dielectrics. Each charge has the lowest form that a search found near that site with the charge kept at the defect. Where a level lies outside the stack's gap, one of its charges is only metastable, and may lie several eV over a form that gives its carrier to the bands. A layer's band edges are calculated apart, in the same functional on a k-mesh, and lined up by the potential at its inner atoms. They are the bulk material's, and lack a thin layer's confinement, though a monolayer's are those of the lone sheet. A crystal's have r²SCAN's shift from spin–orbit coupling, which nothing else has, and a glass's lie in the tails of its bands. Against 10 measured levels of dangling bonds at Si and SiC under SiO₂, HSE06 was 0.58 eV off on average (28% of the gap). That failed our check, as it did no better between like cases than predicting no change. On Si its +1/0 levels were on average 0.31 eV too low (28%), and its 0/−1 levels 0.13 eV too high (12%). On SiC those of a C adatom over a second-layer C, which may not be the measured centre, were 2.01 eV too high (62%). On the hollow site, which was tried afterwards, its +1/0 level was 0.43 eV too low (13%), and its 0/−1 level 0.92 eV too high (28%). Against 46 measured levels of main-group defects in bulk crystals, placed in the middle of such stacks' channels, HSE06 gave a value for 43, and was 0.13 eV off on average (7% of the gap). That missed our marks, but beat predicting no change between like cases. Against 24 measured levels of transition metals placed likewise, HSE06 was 0.18 eV off on average (13% of the gap). That passed our check. Against 9 measured levels in insulators, which are less surely assigned, HSE06 gave a value for 7, and was 0.54 eV off on average (8% of the insulator's calculated gap), mostly too low. That missed our marks, but beat predicting no change between like cases. Against 36 measured valence offsets at insulators, HSE06 was 0.73 eV off on average (36% of their size), mostly too low. That missed our marks, but beat predicting no change between like cases. HSE06's isotropic hyperfine couplings were a median of 22% from 9 measured ones. That missed our marks, but beat predicting no change between like cases. On Al₂O₃ on GaN(0001): The disorder of so small a cell leaves a built-in field of about 0.9 V/nm in the film, in HSE06, which shifts its levels with depth. The Al₂O₃ has partly ordered, following the crystal, with its O in five planes, so it is no true glass, though its band edges are taken as the glass's."], "members": [{"member": "1.6 Å into the GaN from interface 2, the N face, (000-1), of GaN under Al₂O₃ (at Ga26, which was bonded to four N)", "note": "In HSE06's charge +4, +3, +2 and +1 a neighbouring N has moved into the vacant site and left its own, which makes another defect. So a level between such a charge and another joins two different defects.", "HSE06": 6.36, "HISS": 6.6, "r²SCAN": 6.83}, {"member": "4.2 Å into the GaN from interface 2, the N face, (000-1), of GaN under Al₂O₃ (at Ga53, which was bonded to four N)", "note": "In HSE06's charge +4, +3 and +2 a neighbouring N has moved into the vacant site and left its own, which makes another defect. So a level between such a charge and another joins two different defects. In HSE06 these atoms have left their sites in the clean stack, by up to 3.0 Å: in charge +3, N36. The energies and levels of such a charge include that rearrangement. In charge +4 the atoms ended in different forms in HSE06 and r²SCAN, so part of their difference is one of structure. ", "HSE06": 7.13, "HISS": 6.73, "r²SCAN": 7.39}, {"member": "6.1 Å into the GaN from interface 1, the Ga face, (0001), of GaN under Al₂O₃ (at Ga86, which was bonded to four N)", "note": "In HSE06's charge +4, +3 and +2 a neighbouring N has moved into the vacant site and left its own, which makes another defect. So a level between such a charge and another joins two different defects. In charge +4 and +3 the atoms ended in different forms in HSE06 and r²SCAN, so part of their difference is one of structure. A cell of twice the area moves HSE06's energy of charge +4 by +0.25 eV, +3 by +0.21 eV and +2 by +0.17 eV, so the values aren't converged to better than that.", "HSE06": 7.15, "HISS": 6.74, "r²SCAN": 7.4}], "agreement": {"margin": 0.05, "all methods": {"on_each_member's_sign": {"agree": 3, "disagree": 0}, "on_each_pair's_order": {"agree": 2, "disagree": 0, "too_close_to_tell": 1}}, "HISS against HSE06": {"on_each_member's_sign": {"agree": 3, "disagree": 0}, "on_each_pair's_order": {"agree": 2, "disagree": 0, "too_close_to_tell": 1}, "mean_difference": -0.19, "mean_absolute_difference_as_percent_of_the_mean_size": 5.1, "mean_absolute_difference_in_changes_between_members_as_percent_of_their_mean_size": 82.3}, "r²SCAN against HSE06": {"on_each_member's_sign": {"agree": 3, "disagree": 0}, "on_each_pair's_order": {"agree": 2, "disagree": 0, "too_close_to_tell": 1}, "mean_difference": 0.327, "mean_absolute_difference_as_percent_of_the_mean_size": 4.7, "mean_absolute_difference_in_changes_between_members_as_percent_of_their_mean_size": 27.8}}}, {"quantity": "the formation energy of charge 0, in eV, with atoms exchanged with their elements", "methods_and_checks": ["Plane-wave PAW DFT, with waves that fade out about a cutoff of 510 eV and end at 561, the one k-point (¼, ¼, ¼) and 0.01 eV of Gaussian smearing. The meta-GGA r²SCAN and the screened hybrid HSE06 each relaxed all the atoms, at a fixed lattice. Each cell is a periodic stack of 200 to 350 atoms or so, and a charge's images are corrected for in a model of layered dielectrics. Each charge has the lowest form that a search found near that site with the charge kept at the defect. Where a level lies outside the stack's gap, one of its charges is only metastable, and may lie several eV over a form that gives its carrier to the bands. A layer's band edges are calculated apart, in the same functional on a k-mesh, and lined up by the potential at its inner atoms. They are the bulk material's, and lack a thin layer's confinement, though a monolayer's are those of the lone sheet. A crystal's have r²SCAN's shift from spin–orbit coupling, which nothing else has, and a glass's lie in the tails of its bands. Against 10 measured levels of dangling bonds at Si and SiC under SiO₂, HSE06 was 0.58 eV off on average (28% of the gap). That failed our check, as it did no better between like cases than predicting no change. On Si its +1/0 levels were on average 0.31 eV too low (28%), and its 0/−1 levels 0.13 eV too high (12%). On SiC those of a C adatom over a second-layer C, which may not be the measured centre, were 2.01 eV too high (62%). On the hollow site, which was tried afterwards, its +1/0 level was 0.43 eV too low (13%), and its 0/−1 level 0.92 eV too high (28%). Against 46 measured levels of main-group defects in bulk crystals, placed in the middle of such stacks' channels, HSE06 gave a value for 43, and was 0.13 eV off on average (7% of the gap). That missed our marks, but beat predicting no change between like cases. Against 24 measured levels of transition metals placed likewise, HSE06 was 0.18 eV off on average (13% of the gap). That passed our check. Against 9 measured levels in insulators, which are less surely assigned, HSE06 gave a value for 7, and was 0.54 eV off on average (8% of the insulator's calculated gap), mostly too low. That missed our marks, but beat predicting no change between like cases. Against 36 measured valence offsets at insulators, HSE06 was 0.73 eV off on average (36% of their size), mostly too low. That missed our marks, but beat predicting no change between like cases. HSE06's isotropic hyperfine couplings were a median of 22% from 9 measured ones. That missed our marks, but beat predicting no change between like cases. On Al₂O₃ on GaN(0001): The disorder of so small a cell leaves a built-in field of about 0.9 V/nm in the film, in HSE06, which shifts its levels with depth. The Al₂O₃ has partly ordered, following the crystal, with its O in five planes, so it is no true glass, though its band edges are taken as the glass's."], "members": [{"member": "1.6 Å into the GaN from interface 2, the N face, (000-1), of GaN under Al₂O₃ (at Ga26, which was bonded to four N)", "note": "In HSE06's charge +4, +3, +2 and +1 a neighbouring N has moved into the vacant site and left its own, which makes another defect. So a level between such a charge and another joins two different defects.", "HSE06": 7.48, "HISS": 7.49, "r²SCAN": 7.19}, {"member": "4.2 Å into the GaN from interface 2, the N face, (000-1), of GaN under Al₂O₃ (at Ga53, which was bonded to four N)", "note": "In HSE06's charge +4, +3 and +2 a neighbouring N has moved into the vacant site and left its own, which makes another defect. So a level between such a charge and another joins two different defects. In HSE06 these atoms have left their sites in the clean stack, by up to 3.0 Å: in charge +3, N36. The energies and levels of such a charge include that rearrangement. In charge +4 the atoms ended in different forms in HSE06 and r²SCAN, so part of their difference is one of structure. ", "HSE06": 7.84, "HISS": 8.0, "r²SCAN": 7.44}, {"member": "6.1 Å into the GaN from interface 1, the Ga face, (0001), of GaN under Al₂O₃ (at Ga86, which was bonded to four N)", "note": "In HSE06's charge +4, +3 and +2 a neighbouring N has moved into the vacant site and left its own, which makes another defect. So a level between such a charge and another joins two different defects. In charge +4 and +3 the atoms ended in different forms in HSE06 and r²SCAN, so part of their difference is one of structure. A cell of twice the area moves HSE06's energy of charge +4 by +0.25 eV, +3 by +0.21 eV and +2 by +0.17 eV, so the values aren't converged to better than that.", "HSE06": 7.87, "HISS": 8.18, "r²SCAN": 7.45}], "agreement": {"margin": 0.05, "all methods": {"on_each_member's_sign": {"agree": 3, "disagree": 0}, "on_each_pair's_order": {"agree": 2, "disagree": 0, "too_close_to_tell": 1}}, "HISS against HSE06": {"on_each_member's_sign": {"agree": 3, "disagree": 0}, "on_each_pair's_order": {"agree": 2, "disagree": 0, "too_close_to_tell": 1}, "mean_difference": 0.16, "mean_absolute_difference_as_percent_of_the_mean_size": 2.1, "mean_absolute_difference_in_changes_between_members_as_percent_of_their_mean_size": 76.9}, "r²SCAN against HSE06": {"on_each_member's_sign": {"agree": 3, "disagree": 0}, "on_each_pair's_order": {"agree": 2, "disagree": 0, "too_close_to_tell": 1}, "mean_difference": -0.37, "mean_absolute_difference_as_percent_of_the_mean_size": 4.8, "mean_absolute_difference_in_changes_between_members_as_percent_of_their_mean_size": 33.3}}}, {"quantity": "the formation energy of charge −1, in eV, with atoms exchanged with their elements and the Fermi level at the valence edge of GaN", "methods_and_checks": ["Plane-wave PAW DFT, with waves that fade out about a cutoff of 510 eV and end at 561, the one k-point (¼, ¼, ¼) and 0.01 eV of Gaussian smearing. The meta-GGA r²SCAN and the screened hybrid HSE06 each relaxed all the atoms, at a fixed lattice. Each cell is a periodic stack of 200 to 350 atoms or so, and a charge's images are corrected for in a model of layered dielectrics. Each charge has the lowest form that a search found near that site with the charge kept at the defect. Where a level lies outside the stack's gap, one of its charges is only metastable, and may lie several eV over a form that gives its carrier to the bands. A layer's band edges are calculated apart, in the same functional on a k-mesh, and lined up by the potential at its inner atoms. They are the bulk material's, and lack a thin layer's confinement, though a monolayer's are those of the lone sheet. A crystal's have r²SCAN's shift from spin–orbit coupling, which nothing else has, and a glass's lie in the tails of its bands. Against 10 measured levels of dangling bonds at Si and SiC under SiO₂, HSE06 was 0.58 eV off on average (28% of the gap). That failed our check, as it did no better between like cases than predicting no change. On Si its +1/0 levels were on average 0.31 eV too low (28%), and its 0/−1 levels 0.13 eV too high (12%). On SiC those of a C adatom over a second-layer C, which may not be the measured centre, were 2.01 eV too high (62%). On the hollow site, which was tried afterwards, its +1/0 level was 0.43 eV too low (13%), and its 0/−1 level 0.92 eV too high (28%). Against 46 measured levels of main-group defects in bulk crystals, placed in the middle of such stacks' channels, HSE06 gave a value for 43, and was 0.13 eV off on average (7% of the gap). That missed our marks, but beat predicting no change between like cases. Against 24 measured levels of transition metals placed likewise, HSE06 was 0.18 eV off on average (13% of the gap). That passed our check. Against 9 measured levels in insulators, which are less surely assigned, HSE06 gave a value for 7, and was 0.54 eV off on average (8% of the insulator's calculated gap), mostly too low. That missed our marks, but beat predicting no change between like cases. Against 36 measured valence offsets at insulators, HSE06 was 0.73 eV off on average (36% of their size), mostly too low. That missed our marks, but beat predicting no change between like cases. HSE06's isotropic hyperfine couplings were a median of 22% from 9 measured ones. That missed our marks, but beat predicting no change between like cases. On Al₂O₃ on GaN(0001): The disorder of so small a cell leaves a built-in field of about 0.9 V/nm in the film, in HSE06, which shifts its levels with depth. The Al₂O₃ has partly ordered, following the crystal, with its O in five planes, so it is no true glass, though its band edges are taken as the glass's."], "members": [{"member": "1.6 Å into the GaN from interface 2, the N face, (000-1), of GaN under Al₂O₃ (at Ga26, which was bonded to four N)", "note": "In HSE06's charge +4, +3, +2 and +1 a neighbouring N has moved into the vacant site and left its own, which makes another defect. So a level between such a charge and another joins two different defects.", "HSE06": 8.88, "HISS": 9.3, "r²SCAN": 8.12}, {"member": "4.2 Å into the GaN from interface 2, the N face, (000-1), of GaN under Al₂O₃ (at Ga53, which was bonded to four N)", "note": "In HSE06's charge +4, +3 and +2 a neighbouring N has moved into the vacant site and left its own, which makes another defect. So a level between such a charge and another joins two different defects. In HSE06 these atoms have left their sites in the clean stack, by up to 3.0 Å: in charge +3, N36. The energies and levels of such a charge include that rearrangement. In charge +4 the atoms ended in different forms in HSE06 and r²SCAN, so part of their difference is one of structure. ", "HSE06": 9.3, "HISS": 9.84, "r²SCAN": 8.44}, {"member": "6.1 Å into the GaN from interface 1, the Ga face, (0001), of GaN under Al₂O₃ (at Ga86, which was bonded to four N)", "note": "In HSE06's charge +4, +3 and +2 a neighbouring N has moved into the vacant site and left its own, which makes another defect. So a level between such a charge and another joins two different defects. In charge +4 and +3 the atoms ended in different forms in HSE06 and r²SCAN, so part of their difference is one of structure. A cell of twice the area moves HSE06's energy of charge +4 by +0.25 eV, +3 by +0.21 eV and +2 by +0.17 eV, so the values aren't converged to better than that.", "HSE06": 9.28, "HISS": 9.85, "r²SCAN": 8.42}], "agreement": {"margin": 0.05, "all methods": {"on_each_member's_sign": {"agree": 3, "disagree": 0}, "on_each_pair's_order": {"agree": 2, "disagree": 0, "too_close_to_tell": 1}}, "HISS against HSE06": {"on_each_member's_sign": {"agree": 3, "disagree": 0}, "on_each_pair's_order": {"agree": 2, "disagree": 0, "too_close_to_tell": 1}, "mean_difference": 0.51, "mean_absolute_difference_as_percent_of_the_mean_size": 5.6, "mean_absolute_difference_in_changes_between_members_as_percent_of_their_mean_size": 35.7}, "r²SCAN against HSE06": {"on_each_member's_sign": {"agree": 3, "disagree": 0}, "on_each_pair's_order": {"agree": 2, "disagree": 0, "too_close_to_tell": 1}, "mean_difference": -0.827, "mean_absolute_difference_as_percent_of_the_mean_size": 9.0, "mean_absolute_difference_in_changes_between_members_as_percent_of_their_mean_size": 23.8}}}, {"quantity": "the formation energy of charge −2, in eV, with atoms exchanged with their elements and the Fermi level at the valence edge of GaN", "methods_and_checks": ["Plane-wave PAW DFT, with waves that fade out about a cutoff of 510 eV and end at 561, the one k-point (¼, ¼, ¼) and 0.01 eV of Gaussian smearing. The meta-GGA r²SCAN and the screened hybrid HSE06 each relaxed all the atoms, at a fixed lattice. Each cell is a periodic stack of 200 to 350 atoms or so, and a charge's images are corrected for in a model of layered dielectrics. Each charge has the lowest form that a search found near that site with the charge kept at the defect. Where a level lies outside the stack's gap, one of its charges is only metastable, and may lie several eV over a form that gives its carrier to the bands. A layer's band edges are calculated apart, in the same functional on a k-mesh, and lined up by the potential at its inner atoms. They are the bulk material's, and lack a thin layer's confinement, though a monolayer's are those of the lone sheet. A crystal's have r²SCAN's shift from spin–orbit coupling, which nothing else has, and a glass's lie in the tails of its bands. Against 10 measured levels of dangling bonds at Si and SiC under SiO₂, HSE06 was 0.58 eV off on average (28% of the gap). That failed our check, as it did no better between like cases than predicting no change. On Si its +1/0 levels were on average 0.31 eV too low (28%), and its 0/−1 levels 0.13 eV too high (12%). On SiC those of a C adatom over a second-layer C, which may not be the measured centre, were 2.01 eV too high (62%). On the hollow site, which was tried afterwards, its +1/0 level was 0.43 eV too low (13%), and its 0/−1 level 0.92 eV too high (28%). Against 46 measured levels of main-group defects in bulk crystals, placed in the middle of such stacks' channels, HSE06 gave a value for 43, and was 0.13 eV off on average (7% of the gap). That missed our marks, but beat predicting no change between like cases. Against 24 measured levels of transition metals placed likewise, HSE06 was 0.18 eV off on average (13% of the gap). That passed our check. Against 9 measured levels in insulators, which are less surely assigned, HSE06 gave a value for 7, and was 0.54 eV off on average (8% of the insulator's calculated gap), mostly too low. That missed our marks, but beat predicting no change between like cases. Against 36 measured valence offsets at insulators, HSE06 was 0.73 eV off on average (36% of their size), mostly too low. That missed our marks, but beat predicting no change between like cases. HSE06's isotropic hyperfine couplings were a median of 22% from 9 measured ones. That missed our marks, but beat predicting no change between like cases. On Al₂O₃ on GaN(0001): The disorder of so small a cell leaves a built-in field of about 0.9 V/nm in the film, in HSE06, which shifts its levels with depth. The Al₂O₃ has partly ordered, following the crystal, with its O in five planes, so it is no true glass, though its band edges are taken as the glass's."], "members": [{"member": "1.6 Å into the GaN from interface 2, the N face, (000-1), of GaN under Al₂O₃ (at Ga26, which was bonded to four N)", "note": "In HSE06's charge +4, +3, +2 and +1 a neighbouring N has moved into the vacant site and left its own, which makes another defect. So a level between such a charge and another joins two different defects.", "HSE06": 10.93, "HISS": 11.79, "r²SCAN": 9.66}, {"member": "4.2 Å into the GaN from interface 2, the N face, (000-1), of GaN under Al₂O₃ (at Ga53, which was bonded to four N)", "note": "In HSE06's charge +4, +3 and +2 a neighbouring N has moved into the vacant site and left its own, which makes another defect. So a level between such a charge and another joins two different defects. In HSE06 these atoms have left their sites in the clean stack, by up to 3.0 Å: in charge +3, N36. The energies and levels of such a charge include that rearrangement. In charge +4 the atoms ended in different forms in HSE06 and r²SCAN, so part of their difference is one of structure. ", "HSE06": 11.15, "HISS": 12.12, "r²SCAN": 9.82}, {"member": "6.1 Å into the GaN from interface 1, the Ga face, (0001), of GaN under Al₂O₃ (at Ga86, which was bonded to four N)", "note": "In HSE06's charge +4, +3 and +2 a neighbouring N has moved into the vacant site and left its own, which makes another defect. So a level between such a charge and another joins two different defects. In charge +4 and +3 the atoms ended in different forms in HSE06 and r²SCAN, so part of their difference is one of structure. A cell of twice the area moves HSE06's energy of charge +4 by +0.25 eV, +3 by +0.21 eV and +2 by +0.17 eV, so the values aren't converged to better than that.", "HSE06": 11.12, "HISS": 12.13, "r²SCAN": 9.79}], "agreement": {"margin": 0.05, "all methods": {"on_each_member's_sign": {"agree": 3, "disagree": 0}, "on_each_pair's_order": {"agree": 2, "disagree": 0, "too_close_to_tell": 1}}, "HISS against HSE06": {"on_each_member's_sign": {"agree": 3, "disagree": 0}, "on_each_pair's_order": {"agree": 2, "disagree": 0, "too_close_to_tell": 1}, "mean_difference": 0.947, "mean_absolute_difference_as_percent_of_the_mean_size": 8.6, "mean_absolute_difference_in_changes_between_members_as_percent_of_their_mean_size": 68.2}, "r²SCAN against HSE06": {"on_each_member's_sign": {"agree": 3, "disagree": 0}, "on_each_pair's_order": {"agree": 2, "disagree": 0, "too_close_to_tell": 1}, "mean_difference": -1.31, "mean_absolute_difference_as_percent_of_the_mean_size": 11.8, "mean_absolute_difference_in_changes_between_members_as_percent_of_their_mean_size": 27.3}}}, {"quantity": "the formation energy of charge −3, in eV, with atoms exchanged with their elements and the Fermi level at the valence edge of GaN", "methods_and_checks": ["Plane-wave PAW DFT, with waves that fade out about a cutoff of 510 eV and end at 561, the one k-point (¼, ¼, ¼) and 0.01 eV of Gaussian smearing. The meta-GGA r²SCAN and the screened hybrid HSE06 each relaxed all the atoms, at a fixed lattice. Each cell is a periodic stack of 200 to 350 atoms or so, and a charge's images are corrected for in a model of layered dielectrics. Each charge has the lowest form that a search found near that site with the charge kept at the defect. Where a level lies outside the stack's gap, one of its charges is only metastable, and may lie several eV over a form that gives its carrier to the bands. A layer's band edges are calculated apart, in the same functional on a k-mesh, and lined up by the potential at its inner atoms. They are the bulk material's, and lack a thin layer's confinement, though a monolayer's are those of the lone sheet. A crystal's have r²SCAN's shift from spin–orbit coupling, which nothing else has, and a glass's lie in the tails of its bands. Against 10 measured levels of dangling bonds at Si and SiC under SiO₂, HSE06 was 0.58 eV off on average (28% of the gap). That failed our check, as it did no better between like cases than predicting no change. On Si its +1/0 levels were on average 0.31 eV too low (28%), and its 0/−1 levels 0.13 eV too high (12%). On SiC those of a C adatom over a second-layer C, which may not be the measured centre, were 2.01 eV too high (62%). On the hollow site, which was tried afterwards, its +1/0 level was 0.43 eV too low (13%), and its 0/−1 level 0.92 eV too high (28%). Against 46 measured levels of main-group defects in bulk crystals, placed in the middle of such stacks' channels, HSE06 gave a value for 43, and was 0.13 eV off on average (7% of the gap). That missed our marks, but beat predicting no change between like cases. Against 24 measured levels of transition metals placed likewise, HSE06 was 0.18 eV off on average (13% of the gap). That passed our check. Against 9 measured levels in insulators, which are less surely assigned, HSE06 gave a value for 7, and was 0.54 eV off on average (8% of the insulator's calculated gap), mostly too low. That missed our marks, but beat predicting no change between like cases. Against 36 measured valence offsets at insulators, HSE06 was 0.73 eV off on average (36% of their size), mostly too low. That missed our marks, but beat predicting no change between like cases. HSE06's isotropic hyperfine couplings were a median of 22% from 9 measured ones. That missed our marks, but beat predicting no change between like cases. On Al₂O₃ on GaN(0001): The disorder of so small a cell leaves a built-in field of about 0.9 V/nm in the film, in HSE06, which shifts its levels with depth. The Al₂O₃ has partly ordered, following the crystal, with its O in five planes, so it is no true glass, though its band edges are taken as the glass's."], "members": [{"member": "1.6 Å into the GaN from interface 2, the N face, (000-1), of GaN under Al₂O₃ (at Ga26, which was bonded to four N)", "note": "In HSE06's charge +4, +3, +2 and +1 a neighbouring N has moved into the vacant site and left its own, which makes another defect. So a level between such a charge and another joins two different defects.", "HSE06": 13.68, "HISS": 15.03, "r²SCAN": 11.87}, {"member": "4.2 Å into the GaN from interface 2, the N face, (000-1), of GaN under Al₂O₃ (at Ga53, which was bonded to four N)", "note": "In HSE06's charge +4, +3 and +2 a neighbouring N has moved into the vacant site and left its own, which makes another defect. So a level between such a charge and another joins two different defects. In HSE06 these atoms have left their sites in the clean stack, by up to 3.0 Å: in charge +3, N36. The energies and levels of such a charge include that rearrangement. In charge +4 the atoms ended in different forms in HSE06 and r²SCAN, so part of their difference is one of structure. ", "HSE06": 13.43, "HISS": 14.81, "r²SCAN": 11.64}, {"member": "6.1 Å into the GaN from interface 1, the Ga face, (0001), of GaN under Al₂O₃ (at Ga86, which was bonded to four N)", "note": "In HSE06's charge +4, +3 and +2 a neighbouring N has moved into the vacant site and left its own, which makes another defect. So a level between such a charge and another joins two different defects. In charge +4 and +3 the atoms ended in different forms in HSE06 and r²SCAN, so part of their difference is one of structure. A cell of twice the area moves HSE06's energy of charge +4 by +0.25 eV, +3 by +0.21 eV and +2 by +0.17 eV, so the values aren't converged to better than that.", "HSE06": 13.35, "HISS": 14.82, "r²SCAN": 11.53}], "agreement": {"margin": 0.05, "all methods": {"on_each_member's_sign": {"agree": 3, "disagree": 0}, "on_each_pair's_order": {"agree": 2, "disagree": 0, "too_close_to_tell": 1}}, "HISS against HSE06": {"on_each_member's_sign": {"agree": 3, "disagree": 0}, "on_each_pair's_order": {"agree": 2, "disagree": 0, "too_close_to_tell": 1}, "mean_difference": 1.4, "mean_absolute_difference_as_percent_of_the_mean_size": 10.4, "mean_absolute_difference_in_changes_between_members_as_percent_of_their_mean_size": 36.4}, "r²SCAN against HSE06": {"on_each_member's_sign": {"agree": 3, "disagree": 0}, "on_each_pair's_order": {"agree": 3, "disagree": 0}, "mean_difference": -1.81, "mean_absolute_difference_as_percent_of_the_mean_size": 13.4, "mean_absolute_difference_in_changes_between_members_as_percent_of_their_mean_size": 9.1}}}, {"quantity": "the level +3/0, in eV over the valence edge of GaN", "methods_and_checks": ["Plane-wave PAW DFT, with waves that fade out about a cutoff of 510 eV and end at 561, the one k-point (¼, ¼, ¼) and 0.01 eV of Gaussian smearing. The meta-GGA r²SCAN and the screened hybrid HSE06 each relaxed all the atoms, at a fixed lattice. Each cell is a periodic stack of 200 to 350 atoms or so, and a charge's images are corrected for in a model of layered dielectrics. Each charge has the lowest form that a search found near that site with the charge kept at the defect. Where a level lies outside the stack's gap, one of its charges is only metastable, and may lie several eV over a form that gives its carrier to the bands. A layer's band edges are calculated apart, in the same functional on a k-mesh, and lined up by the potential at its inner atoms. They are the bulk material's, and lack a thin layer's confinement, though a monolayer's are those of the lone sheet. A crystal's have r²SCAN's shift from spin–orbit coupling, which nothing else has, and a glass's lie in the tails of its bands. Against 10 measured levels of dangling bonds at Si and SiC under SiO₂, HSE06 was 0.58 eV off on average (28% of the gap). That failed our check, as it did no better between like cases than predicting no change. On Si its +1/0 levels were on average 0.31 eV too low (28%), and its 0/−1 levels 0.13 eV too high (12%). On SiC those of a C adatom over a second-layer C, which may not be the measured centre, were 2.01 eV too high (62%). On the hollow site, which was tried afterwards, its +1/0 level was 0.43 eV too low (13%), and its 0/−1 level 0.92 eV too high (28%). Against 46 measured levels of main-group defects in bulk crystals, placed in the middle of such stacks' channels, HSE06 gave a value for 43, and was 0.13 eV off on average (7% of the gap). That missed our marks, but beat predicting no change between like cases. Against 24 measured levels of transition metals placed likewise, HSE06 was 0.18 eV off on average (13% of the gap). That passed our check. Against 9 measured levels in insulators, which are less surely assigned, HSE06 gave a value for 7, and was 0.54 eV off on average (8% of the insulator's calculated gap), mostly too low. That missed our marks, but beat predicting no change between like cases. Against 36 measured valence offsets at insulators, HSE06 was 0.73 eV off on average (36% of their size), mostly too low. That missed our marks, but beat predicting no change between like cases. HSE06's isotropic hyperfine couplings were a median of 22% from 9 measured ones. That missed our marks, but beat predicting no change between like cases. On Al₂O₃ on GaN(0001): The disorder of so small a cell leaves a built-in field of about 0.9 V/nm in the film, in HSE06, which shifts its levels with depth. The Al₂O₃ has partly ordered, following the crystal, with its O in five planes, so it is no true glass, though its band edges are taken as the glass's."], "members": [{"member": "4.2 Å into the GaN from interface 2, the N face, (000-1), of GaN under Al₂O₃ (at Ga53, which was bonded to four N)", "note": "In HSE06's charge +4, +3 and +2 a neighbouring N has moved into the vacant site and left its own, which makes another defect. So a level between such a charge and another joins two different defects. In HSE06 these atoms have left their sites in the clean stack, by up to 3.0 Å: in charge +3, N36. The energies and levels of such a charge include that rearrangement. In charge +4 the atoms ended in different forms in HSE06 and r²SCAN, so part of their difference is one of structure. ", "HSE06": 0.93, "HISS": 1.17, "TASK": 0.2, "r²SCAN": 0.18}, {"member": "6.1 Å into the GaN from interface 1, the Ga face, (0001), of GaN under Al₂O₃ (at Ga86, which was bonded to four N)", "note": "In HSE06's charge +4, +3 and +2 a neighbouring N has moved into the vacant site and left its own, which makes another defect. So a level between such a charge and another joins two different defects. In charge +4 and +3 the atoms ended in different forms in HSE06 and r²SCAN, so part of their difference is one of structure. A cell of twice the area moves HSE06's energy of charge +4 by +0.25 eV, +3 by +0.21 eV and +2 by +0.17 eV, so the values aren't converged to better than that.", "HSE06": 1.02, "HISS": 1.28, "TASK": 0.2, "r²SCAN": 0.26}], "agreement": {"margin": 0.05, "HISS against HSE06": {"on_each_member's_sign": {"agree": 2, "disagree": 0}, "on_each_pair's_order": {"agree": 1, "disagree": 0}, "mean_difference": 0.25, "mean_absolute_difference_as_percent_of_the_mean_size": 25.6, "mean_absolute_difference_in_changes_between_members_as_percent_of_their_mean_size": 22.2}, "TASK against HSE06": {"on_each_member's_sign": {"agree": 2, "disagree": 0}, "on_each_pair's_order": {"agree": 0, "disagree": 0, "too_close_to_tell": 1}, "mean_difference": -0.775, "mean_absolute_difference_as_percent_of_the_mean_size": 79.5, "mean_absolute_difference_in_changes_between_members_as_percent_of_their_mean_size": 100.0}, "r²SCAN against HSE06": {"on_each_member's_sign": {"agree": 2, "disagree": 0}, "on_each_pair's_order": {"agree": 1, "disagree": 0}, "mean_difference": -0.755, "mean_absolute_difference_as_percent_of_the_mean_size": 77.4, "mean_absolute_difference_in_changes_between_members_as_percent_of_their_mean_size": 11.1}}}]}